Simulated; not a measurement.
{"material": "Fm-3m LaSe(100) on Pm-3m LaZn(100)", "family": "joints between two conductors", "design": {"substrate": "LaZn", "film": "LaSe", "fit": 1}, "method": "One abrupt interface between two stoichiometric slabs in vacuum, at 0 K, with the film strained to the substrate. Indices are on the axes of each space group's standard setting. Each crystal was relaxed beforehand in r²SCAN+rVV10 in VASP. The learned potential PET-MAD ranked its faces and endings, and with D3 chose the arrangement, and but for magnetic metals and some other magnets set the film's thinning and inner displacements and each slab's far face, which DFT holds as they are. r²SCAN+rVV10 in our DFT code (PAW, 480 eV, dipole correction) relaxed up to 6 Å on each side of the interface, and the same atoms of each slab alone, for up to three pairs of endings. The values are those of the pair with the highest work of separation less the cost of its two cuts, which is the potential's less what the bare slabs gain in DFT.", "check_against_measurements": {"summary": "The works were compared with published values for 30 pairs. The 6 pairs of solid elements, whose values rest on estimated surface energies, were 0.27 J/m² off (root mean square), but the 24 of a metal on a carbide, nitride or boride, mostly measured as liquid drops and then raised by 28% (the median by which the solid metals' calculated surface energies exceed their liquids' measured surface tensions), were 1.3 J/m² too high on average, and their differences hardly beat predicting none (1.15 against 1.26 J/m²). The work functions of 41 faces, nearly all of elements, were 0.31 eV off, and 0.11 eV too low on average. Works between other compounds, and the distance, are unchecked. About a fifth of the library was added after this comparison: most of its magnets, ordered alloys and semimetals, every crystal of over 24 atoms, and those with Pr, Nd or a noble gas.", "properties": {"work of separation": {"bar": "missed, with an error in a change of 1.18 J/m², against a bar of 0.45 and 1.44 for predicting no change", "least_change_taken_as_resolved": "1.45 J/m²"}, "contact potential": {"bar": "missed, with an error in a change of 0.41 eV, against a bar of 0.30 and 0.82 for predicting no change", "least_change_taken_as_resolved": "0.45 eV"}}}, "warnings": ["Nothing tests how far the two crystals would react in time, or whether this interface could be grown. Other faces, endings or oxygen contents can give very different values."], "substrate": {"formula": "LaZn", "space_group": "Pm-3m", "lattice_lengths_A": [3.736, 3.736, 3.736], "face": "(100)", "cells_in_the_ending": 1, "outer_planes_before_relaxing": "Zn, La at 1.9 Å", "on_the_relaxed_bare_face": "each element's outermost atom lies at a depth of 0.0 Å for Zn and 1.8 Å for La", "bare_work_function_eV": 4.1}, "film": {"formula": "LaSe", "space_group": "Fm-3m", "lattice_lengths_A": [6.083, 6.083, 6.083], "face": "(100)", "cells_in_the_ending": 1, "outer_planes_before_relaxing": "LaSe, LaSe at 3.0 Å", "on_the_relaxed_bare_face": "each element's outermost atom lies at a depth of 0.0 Å for Se and 0.4 Å for La", "note": "The lattice lengths are the unstrained crystal's, and the bare levels the strained film's.", "bare_work_function_eV": 2.43}, "fit": "4 cells of LaSe(100) on 5 of LaZn(100), with [01-1] along [012], in 69.8 Å² and 72 atoms; the film is strained by −2.9% and −2.9% in the plane and +0.8% along its normal", "values": {"work_of_separation_J_per_m2": 1.42, "shortest_distance_across_A": 2.63, "contact_potential_eV": -1.68}, "standard_errors": {}, "definitions": {"work_of_separation_J_per_m2": "The energy to part the interface into two relaxed slabs, with the film still strained.", "shortest_distance_across_A": "The shortest distance between an atom of the substrate and one of the film.", "contact_potential_eV": "The film's work function less the substrate's, on the bare faces that join."}, "search": ["the learned potential PET-MAD, with D3's dispersion, relaxed 32 placings of 2 pairs of endings, and has a work of separation of 1.32 J/m² for this one", "LaZn ends, before relaxing and in one cell of its face, in Zn, La at 1.9 Å", "LaSe ends, before relaxing and in one cell of its face, in LaSe, LaSe at 3.0 Å"], "other_endings": ["in the same DFT with LaZn ending in La, Zn at 1.9 Å, which ranks 0.34 J/m² behind: contact potential −0.49 eV and work of separation 1.12 J/m², with a bare work function of 2.92 eV for LaZn and Se–La nearest across (its joined cell's furthest atom, of La, moved 0.73 Å)"], "bonding": "shortest distance across 2.63 Å (Se–Zn, the film's atom first); contacts within 1.17 times their covalent radii and 0.7 Å of both atoms' shortest: Se–Zn 2.9 per nm² at 2.63–2.78 Å, La–Zn 8.6 per nm² at 3.00–3.69 Å, Se–La 1.4 per nm² at 3.45 Å", "structure": {"cell_A": [[3.736, 7.473, 0.0], [-7.473, 3.736, 0.0], [0.0, 0.0, 38.4]], "symbols": "La Zn La Zn La Zn La Zn La Zn La Zn La Zn La Zn La Zn La Zn La Zn La Zn La Zn La Zn La Zn La Zn La Zn La Zn La Zn La Zn La Se La Se La Se La Se La Se La Se La Se La Se La Se La Se La Se La Se La Se La Se La Se La Se", "substrate_atoms": 40, "positions_from_the_learned_potential_A": [[-3.74, 3.73, 6.92], [-1.87, 5.6, 8.55], [-3.74, 3.74, 10.5], [-1.87, 5.6, 12.3], [-3.74, 3.74, 14.16], [-1.8, 5.42, 16.17], [-3.74, 3.52, 17.64], [-2.16, 5.6, 18.99], [-3.74, 7.46, 6.92], [-1.87, 9.34, 8.55], [-3.74, 7.47, 10.5], [-1.87, 9.34, 12.3], [-3.74, 7.47, 14.16], [-1.9, 9.27, 15.82], [-3.93, 7.76, 17.82], [-1.84, 9.27, 19.65], [-3.74, 11.2, 6.92], [-5.6, 5.6, 8.55], [3.74, 7.47, 10.5], [-5.6, 5.6, 12.3], [0.0, 0.0, 14.16], [-5.65, 5.85, 15.99], [-7.03, 3.83, 17.74], [-4.67, 5.53, 19.72], [-0.0, 3.73, 6.92], [1.87, 5.6, 8.55], [-0.0, 3.74, 10.5], [1.87, 5.6, 12.3], [0.0, 3.74, 14.16], [1.76, 5.56, 15.95], [0.24, 3.73, 18.69], [2.05, 6.4, 19.62], [-0.0, 7.46, 6.92], [-1.87, 1.86, 8.55], [-0.0, 7.47, 10.5], [-1.87, 1.87, 12.3], [0.0, 7.47, 14.16], [-1.54, 1.95, 16.23], [-0.09, 7.41, 17.64], [-1.76, 1.52, 19.05], [-0.18, 3.52, 31.14], [-2.98, 2.59, 31.48], [-2.98, 2.58, 28.28], [-0.17, 3.51, 28.22], [-0.17, 3.52, 25.17], [-2.96, 2.58, 25.09], [-2.97, 2.64, 21.58], [-0.15, 3.55, 22.06], [1.69, 7.26, 31.14], [-1.11, 6.32, 31.48], [-1.11, 6.32, 28.28], [1.69, 7.25, 28.22], [1.69, 7.25, 25.25], [-1.11, 6.31, 25.09], [-1.11, 6.36, 21.69], [1.65, 7.27, 22.31], [-3.91, 5.39, 31.14], [-6.71, 4.45, 31.48], [-6.71, 4.45, 28.28], [-3.91, 5.38, 28.22], [-3.92, 5.38, 25.27], [-6.72, 4.45, 25.08], [-6.79, 4.43, 21.68], [-3.93, 5.34, 22.34], [-2.04, 9.12, 31.14], [-4.85, 8.19, 31.48], [-4.84, 8.19, 28.28], [-2.04, 9.12, 28.22], [-2.03, 9.12, 25.26], [-4.84, 8.18, 25.12], [-4.79, 8.16, 21.96], [-1.97, 9.15, 22.32]], "relaxed_positions_A": [[-3.74, 3.73, 6.92], [-1.87, 5.6, 8.55], [-3.74, 3.74, 10.5], [-1.87, 5.6, 12.3], [-3.74, 3.74, 14.16], [-1.84, 5.4, 16.22], [-3.79, 3.49, 17.72], [-2.19, 5.58, 19.09], [-3.74, 7.46, 6.92], [-1.87, 9.34, 8.55], [-3.74, 7.47, 10.5], [-1.87, 9.34, 12.3], [-3.74, 7.47, 14.16], [-1.93, 9.32, 15.82], [-3.85, 7.78, 17.84], [-1.81, 9.24, 19.78], [-3.74, 11.2, 6.92], [-5.6, 5.6, 8.55], [3.74, 7.47, 10.5], [-5.6, 5.6, 12.3], [0.0, 0.0, 14.16], [-5.68, 5.85, 16.07], [-7.07, 3.77, 17.81], [-4.72, 5.57, 19.75], [-0.0, 3.73, 6.92], [1.87, 5.6, 8.55], [-0.0, 3.74, 10.5], [1.87, 5.6, 12.3], [0.0, 3.74, 14.16], [1.73, 5.52, 16.0], [0.21, 3.68, 18.75], [1.95, 6.34, 19.66], [-0.0, 7.46, 6.92], [-1.87, 1.86, 8.55], [-0.0, 7.47, 10.5], [-1.87, 1.87, 12.3], [0.0, 7.47, 14.16], [-1.56, 1.96, 16.26], [-0.12, 7.45, 17.66], [-1.82, 1.46, 19.21], [-0.14, 3.53, 31.21], [-2.94, 2.59, 31.54], [-2.94, 2.59, 28.34], [-0.14, 3.52, 28.29], [-0.14, 3.53, 25.29], [-2.93, 2.59, 25.11], [-2.91, 2.65, 21.74], [-0.11, 3.55, 22.18], [1.73, 7.27, 31.21], [-1.07, 6.33, 31.54], [-1.07, 6.33, 28.34], [1.73, 7.26, 28.29], [1.73, 7.26, 25.35], [-1.08, 6.33, 25.11], [-1.02, 6.36, 21.75], [1.73, 7.26, 22.37], [-3.88, 5.4, 31.21], [-6.68, 4.46, 31.54], [-6.68, 4.46, 28.34], [-3.87, 5.39, 28.29], [-3.88, 5.39, 25.36], [-6.68, 4.46, 25.1], [-6.74, 4.44, 21.77], [-3.87, 5.37, 22.39], [-2.01, 9.13, 31.21], [-4.81, 8.2, 31.54], [-4.81, 8.19, 28.34], [-2.01, 9.13, 28.29], [-2.0, 9.13, 25.37], [-4.8, 8.19, 25.14], [-4.74, 8.15, 21.92], [-1.95, 9.15, 22.41]], "largest_force_eV_per_A": 0.042}, "run_times": ["structure search with the learned potential PET-MAD and D3 (72 atoms): 94 s on 16 vCPUs (AMD EPYC).", "r²SCAN+rVV10 relaxation of a slab in our DFT code, 3 runs (40 to 72 atoms): 86 to 406 s each on 16 vCPUs (AMD EPYC).", "r²SCAN+rVV10 single point of a slab in our DFT code, 3 runs (40 to 72 atoms): 125 to 629 s each on 16 vCPUs (AMD EPYC, Intel Xeon).", "r²SCAN+rVV10 relaxation of a slab in our DFT code, 2 runs (32 to 72 atoms): 22 to 112 s each on 16 vCPUs (AMD EPYC).", "r²SCAN+rVV10 single point of a slab in our DFT code, 2 runs (32 to 72 atoms): 36 to 132 s each on 16 vCPUs (AMD EPYC)."]}